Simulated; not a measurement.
{"formula": "Rb2MnTe2", "space_group": "Ibam", "property": "band gap and magnetic moments under pressure", "method": {"name": "r²SCAN+rVV10, from cells of slightly less and more volume with the shape and atoms relaxed, at 0 K", "program": "dft", "known_error": "In our tests of r²SCAN on nine mostly stiff crystals without moments, the gap's dE/d ln V was on average 1.0 eV from the measured one and its dE/dP 7 meV per GPa, though a soft crystal's error per GPa can be many times that, and those tests say nothing of a magnet's slopes."}, "notes": ["The slopes leave out spin–orbit coupling, which can change them.", "The remaining notes are on the crystal's structure and ground state.", "Without a U, the gap in r²SCAN+rVV10 of a compound with moments on an open d shell can be several times too narrow.", "With spin–orbit coupling a gap in r²SCAN+rVV10 is usually too narrow, so it needn't be nearer the real one than the gap without.", "r²SCAN+rVV10 can choose the wrong magnetic order, or give one to a crystal that really has none."], "caution": "Some of these results are doubtful; see the notes after them.", "values": {"gap_slope_with_pressure_meV_per_GPa": null, "gap_slope_with_log_volume_eV": null, "least_direct_gap_slope_with_log_volume_eV": null, "log_moment_slope_with_log_volume": 0.1, "hydrostatic_bulk_modulus_GPa": 19.4}, "structure": {"cell": {"a": 7.63, "b": 14.612, "c": 6.951}, "sites": [["Rb", "8j", 0.173, 0.3558, 0], ["Mn", "4a", 0, 0, 0.25], ["Te", "8j", 0.1921, 0.105, 0]], "relaxed_in": "r²SCAN+rVV10", "starting_structure": "a measured one from the Crystallography Open Database"}, "ground_state": {"method": "r²SCAN+rVV10", "program": "dft", "energy_above_hull_meV_per_atom": 0, "band_gap_eV": 2.65, "band_gap_with_spin_orbit_eV": 2.49, "magnetic_order": "antiferromagnetic"}, "notes_on_the_results": {"notes": ["With 2% less and more volume (steps of 0.02 in ln V), and the shape and atoms relaxed, in the same magnetic order, the pressure changes by +0.41 and −0.37 GPa, which is a bulk modulus of 19.4 GPa. Each 1% of volume changes a by 0.38%, b by 0.34% and c by 0.28%.", "The r²SCAN+rVV10 gap changes by −14 meV when squeezed and by −50 meV when stretched. Those make no single slope. The squeezed side alone gives a dE/d ln V of 0.72 eV and the stretched side −2.50, and neither counts as a result.", "The least direct gap changes by −7 meV when squeezed and by −31 meV when stretched. Those make no single slope. The squeezed side alone gives a dE/d ln V of 0.37 eV and the stretched side −1.53, and neither counts as a result.", "The integral of the spin density's size, which is 0.96 μB per atom, changes by −0.21% when squeezed and by +0.20% when stretched, so d ln m/d ln V is 0.10."]}, "run_times": {"this_property": ["r²SCAN+rVV10 relaxation in a fixed cell, 6 runs (10 atoms, 120 k-points, spin-polarised): from 21 s (1 step) to 47 s (3 steps) on 16 vCPUs (AMD EPYC), summing to 3.4 min.", "r²SCAN+rVV10 single point with band energies, 3 runs (10 atoms, 120 k-points, bands at 28 k-points, spin-polarised): 19 to 27 s each on 16 vCPUs (AMD EPYC), summing to 68 s.", "Together these used 72 vCPU-minutes."]}}